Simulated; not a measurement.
{"material": "amorphous TiO₂", "defect": "Tl in place of Ti", "method": "These results are calculated by density functional theory, in the hybrid HSE06 unless a key names another functional. The film is modelled by 6 periodic cells, with no surface, which were chosen from 8 for a low energy and a wide gap. First the learned potential PET-MAD-S 1.6 quenched them from the melt at about 50 K/ps, with springs to keep hot anions from pairing. r²SCAN then aged each by keeping whichever of over 100 local disturbances lowered it, and r²SCAN+rVV10 relaxed it to zero stress. Plain r²SCAN then relaxed its atoms once more. Each site is a random Ti atom of a cell. The film only relaxes about the defect, and isn't melted or annealed with it, so an impurity that was there during growth may be bonded otherwise. Our plane-wave PAW DFT code relaxed each charge at fixed volume and spin, first in r²SCAN (500 eV) from distorted starts and from the neighbouring charges' structures, and then in HSE06 (450 eV) from the best of those, at Γ. Spin–orbit coupling and zero-point motion are left out. Charged cells have Kumagai and Oba's correction, and vertical levels that of Gake et al., both in our own code, with the film's dielectric constants from perturbation theory in r²SCAN, at Γ in one to three of its cells.", "known_error": "In our tests, mostly on vacancies, H and main-group guests in oxides and nitrides, a site's thermodynamic level in HSE06 moved by 0.05 eV in VASP at the same structures (root mean square), by 0.2 in a cell four times as large, and by 0.2 with 60% more starts, which moved a mean of six sites by 0.1. Most hardly moved, and a few by 1 eV or more. Those starts moved HSE06's vertical levels by 0.4 eV, and formation energies in both HSE06 and r²SCAN by 0.2, apart from two sites in Si₃N₄. Where we compared them, HSE06's gaps of such cells lay from about 1.5 eV under measured ones (SiO₂ and AlN) to about 1 over (Nb₂O₅), so whether a level near an edge is in a real film's gap isn't settled.", "check_against_measurements": "In HSE06, eleven vertical levels in amorphous oxides were 0.9 eV from measured absorption, photoemission and detrapping energies (root mean square), which misses our bar of 0.6, though an absorption also has the attraction that these leave out. The error in a change was 1.2 eV, against 2.1 for predicting none. HSE06's thermodynamic levels in two silicate glasses failed against redox potentials in melts: under 80% of pairs were in order, and changes were worse than predicting none. A melt compensates each charge and these cells don't, and the errors follow the defect's charge, by about 1 eV for each unit.", "definitions": "A level is the Fermi level at which two relaxed charges are equal in energy, whatever barrier lies between them. A vertical level keeps the atoms of its first charge, and has no attraction between electron and hole. Each method's edges are its own highest filled and lowest empty levels of the same cell with nothing added. They can be tail states, and they and the film's own traps can lie on the miscoordinated atoms that a fast quench leaves. U is the level at which a charge gains an electron less that at which it loses one. It is given only at sites where every carrier is on or beside the defect, and the spin on the Tl changes in both steps with no bond between anions made or broken, so its mean needn't be the difference of the mean levels. A carrier counts as spread if under about half of it lies in a sphere of 15 atoms' volume. So small a cell can't hold a shallow, hydrogen-like state. A state with no unpaired electron is spin-restricted. Each method has its own state of each charge, which is the lowest that it found, except that one with a spread carrier has to be 0.7 eV lower to count, and one with a carrier trapped elsewhere 0.5 eV. Charges that weren't tried can be lower, as the film itself can trap further carriers. A bond is any contact within 0.45 Å of the covalent radii's sum that no third atom bridges at over 80°. Formation energies have the Fermi level at the method's own valence edge, and exchange atoms with hcp Tl and ω-Ti. They leave out what the glass itself gained, where undoing the defect shows a gain. If the Tl held all the change, its formal valence would be the charge plus 4.", "charges_tried": ["0", "−1", "−2", "−3"], "sites": 6, "levels": [{"charges": "0/−1", "above_valence_edge_in_hse06_ev": {"mean": 1.15, "standard_deviation": 0.14, "sites": 6}, "below_conduction_edge_in_hse06_ev": {"mean": 3.09, "standard_deviation": 0.17, "sites": 6}, "above_valence_edge_by_site_in_hse06_ev": [1.23, 0.98, 1.11, 1.01, 1.24, 1.34], "above_valence_edge_where_all_carriers_are_on_or_beside_the_defect_in_hse06_ev": {"mean": 1.11, "standard_deviation": 0.16, "sites": 4}, "above_valence_edge_in_r2scan_ev": {"mean": 0.52, "standard_deviation": 0.16, "sites": 6}, "notes_on_hse06": ["At 4 of the 6 sites the spin changes on the atoms beside the Tl, and hardly on the Tl itself.", "At 2 of the 6 sites a carrier lies mainly on the film's atoms beyond the defect's first neighbours at charge 0, in a trap that the film has anyway or that the defect made."]}, {"charges": "−1/−2", "above_valence_edge_in_hse06_ev": {"mean": 3.41, "standard_deviation": 0.25, "sites": 6}, "below_conduction_edge_in_hse06_ev": {"mean": 0.83, "standard_deviation": 0.25, "sites": 6}, "above_valence_edge_by_site_in_hse06_ev": [3.54, 3.0, 3.73, 3.53, 3.33, 3.32], "above_valence_edge_in_r2scan_ev": {"mean": 2.49, "standard_deviation": 0.32, "sites": 6}}, {"charges": "−2/−3", "above_valence_edge_in_hse06_ev": {"mean": 2.33, "standard_deviation": 0.62, "sites": 6}, "below_conduction_edge_in_hse06_ev": {"mean": 1.91, "standard_deviation": 0.61, "sites": 6}, "above_valence_edge_by_site_in_hse06_ev": [2.79, 1.41, 2.59, 2.71, 2.79, 1.68], "above_valence_edge_in_r2scan_ev": {"mean": 1.61, "standard_deviation": 0.57, "sites": 6}}, {"charges": "−1/−3", "above_valence_edge_in_hse06_ev": {"mean": 2.87, "standard_deviation": 0.41, "sites": 6}, "below_conduction_edge_in_hse06_ev": {"mean": 1.37, "standard_deviation": 0.41, "sites": 6}, "above_valence_edge_by_site_in_hse06_ev": [3.17, 2.21, 3.16, 3.12, 3.06, 2.5], "above_valence_edge_in_r2scan_ev": {"mean": 2.05, "standard_deviation": 0.42, "sites": 6}}], "vertical_levels": [{"from_charge": "0", "to_charge": "−1", "above_valence_edge_in_hse06_ev": {"mean": 2.68, "standard_deviation": 0.12, "sites": 4}, "below_conduction_edge_in_hse06_ev": {"mean": 1.56, "standard_deviation": 0.14, "sites": 4}, "above_valence_edge_by_site_in_hse06_ev": [null, 2.73, 2.64, 2.54, null, 2.82], "notes_on_hse06": ["At 2 of the 6 sites there is no value, as a carrier lay away from the defect, the orbital nearest the gap wasn't the defect's, the changed state wasn't found on it, or a calculation failed. The mean leaves such sites out."]}, {"from_charge": "−1", "to_charge": "0", "above_valence_edge_in_hse06_ev": {"mean": 0.16, "sites": 1}, "below_conduction_edge_in_hse06_ev": {"mean": 4.03, "sites": 1}, "above_valence_edge_by_site_in_hse06_ev": [null, null, null, null, null, 0.16], "notes_on_hse06": ["At 5 of the 6 sites there is no value, as a carrier lay away from the defect, the orbital nearest the gap wasn't the defect's, the changed state wasn't found on it, or a calculation failed. The mean leaves such sites out."]}, {"from_charge": "−2", "to_charge": "−1", "above_valence_edge_in_hse06_ev": {"mean": 1.92, "standard_deviation": 0.55, "sites": 6}, "below_conduction_edge_in_hse06_ev": {"mean": 2.32, "standard_deviation": 0.55, "sites": 6}, "above_valence_edge_by_site_in_hse06_ev": [2.39, 0.89, 2.18, 2.05, 2.26, 1.77]}, {"from_charge": "−2", "to_charge": "−3", "above_valence_edge_in_hse06_ev": {"mean": 3.66, "standard_deviation": 0.42, "sites": 6}, "below_conduction_edge_in_hse06_ev": {"mean": 0.58, "standard_deviation": 0.42, "sites": 6}, "above_valence_edge_by_site_in_hse06_ev": [3.98, 2.87, 4.01, 3.69, 3.83, 3.6]}, {"from_charge": "−3", "to_charge": "−2", "above_valence_edge_in_hse06_ev": {"mean": 1.21, "standard_deviation": 0.61, "sites": 6}, "below_conduction_edge_in_hse06_ev": {"mean": 3.04, "standard_deviation": 0.61, "sites": 6}, "above_valence_edge_by_site_in_hse06_ev": [1.74, 0.49, 1.03, 1.75, 1.71, 0.51]}], "u_by_charge_in_hse06_ev": {"−2": {"mean": -1.08, "standard_deviation": 0.46, "sites": 6}}, "states_in_hse06": [{"charge": "0", "sites_by_where_its_carriers_lie": {"on or beside the defect": 4, "some trapped elsewhere in the film": 2}, "sites_where_it_is_the_lowest_of_the_charges_tried_somewhere_in_the_gap": 6, "sites_by_unpaired_electrons": {"1": 6}, "sites_by_element_with_most_spin": {"O": 6}, "the_guests_spin_and_bonds_are_of": "the 4 of these sites with no carrier elsewhere", "spin_on_the_added_Tl_where_the_state_has_unpaired_electrons": {"mean": 0.0, "standard_deviation": 0.01, "sites": 4}, "bonds_of_the_added_Tl": {"O": {"mean_number": 5.5, "mean_length_angstrom": 2.2}}, "formation_energy_in_r2scan_ev": {"mean": 9.21, "standard_deviation": 0.52, "sites": 6}}, {"charge": "−1", "sites_where_it_is_the_lowest_of_the_charges_tried_somewhere_in_the_gap": 6, "sites_by_unpaired_electrons": {"0": 6}, "bonds_of_the_added_Tl": {"O": {"mean_number": 5.3, "mean_length_angstrom": 2.19}}, "formation_energy_in_r2scan_ev": {"mean": 9.73, "standard_deviation": 0.46, "sites": 6}}, {"charge": "−2", "sites_by_where_its_carriers_lie": {"on or beside the defect": 6}, "sites_where_it_is_the_lowest_of_the_charges_tried_somewhere_in_the_gap": 0, "sites_by_unpaired_electrons": {"1": 6}, "sites_by_element_with_most_spin": {"Tl": 6}, "spin_on_the_added_Tl_where_the_state_has_unpaired_electrons": {"mean": 0.41, "standard_deviation": 0.03, "sites": 6}, "bonds_of_the_added_Tl": {"O": {"mean_number": 4.8, "mean_length_angstrom": 2.36}}, "formation_energy_in_r2scan_ev": {"mean": 12.22, "standard_deviation": 0.43, "sites": 6}}, {"charge": "−3", "sites_by_where_its_carriers_lie": {"on or beside the defect": 6}, "sites_where_it_is_the_lowest_of_the_charges_tried_somewhere_in_the_gap": 6, "sites_by_unpaired_electrons": {"0": 6}, "bonds_of_the_added_Tl": {"O": {"mean_number": 1.7, "mean_length_angstrom": 2.47}, "Ti": {"mean_number": 0.2, "mean_length_angstrom": 3.05}}, "formation_energy_in_r2scan_ev": {"mean": 13.83, "standard_deviation": 0.65, "sites": 6}}], "film": {"cells": 6, "atoms_in_a_cell": {"O": 72, "Ti": 36}, "atoms_of_all_its_cells_by_number_of_bonds_in_r2scan": {"O": {"2": 92, "3": 292, "4": 48}, "Ti": {"4": 3, "5": 57, "6": 137, "7": 19}}, "density_in_r2scan_rvv10_g_per_cm3": 3.85, "static_dielectric_constant_in_r2scan": 33.0, "electronic_dielectric_constant_in_r2scan": 5.6, "gap_in_hse06_ev": 4.24, "gap_in_r2scan_ev": 2.98, "cells_found_to_trap_one_hole_stably_with_nothing_added_in_hse06": "6 of 6", "level_of_that_hole_above_valence_edge_in_hse06_ev": {"mean": 1.12, "standard_deviation": 0.08, "sites": 6}, "cells_found_to_trap_one_electron_stably_with_nothing_added_in_hse06": "6 of 6", "level_of_that_electron_above_valence_edge_in_hse06_ev": {"mean": 3.54, "standard_deviation": 0.08, "sites": 6}}, "run_times": ["a batch of r²SCAN relaxations in our DFT code, 107 runs (108 atoms): 12 to 871 s each on 16 vCPUs (AMD EPYC, Intel Xeon).", "a batch of HSE06 relaxations in our DFT code, 47 runs (108 atoms): 41 to 1,187 s each on 16 vCPUs (AMD EPYC).", "a batch of HSE06 single points in our DFT code, 6 runs (108 atoms): 87 to 292 s each on 16 vCPUs (AMD EPYC)."]}